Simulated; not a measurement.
{"formula": "FeVSe4", "space_group": "P2_1/m", "property": "magnetic ground state among collinear orders", "method": {"name": "r²SCAN+rVV10", "program": "dft", "known_error": "On metals of V to Ni other than oxides and halides in our tests, it told rightly whether a magnet has a net moment or is an antiferromagnet in 82 of 96, made strong magnets' net moments 14% too large on average, and gave moments to 13 of 22 that have no magnetic order. Its competing phases and elements may have used any of our builds. Put on one zero, their energies agreed within 0.13 meV per atom in nine of ten, but about one magnetic run in fifty ended in another state."}, "notes": ["The moments are spins alone, and a site's is that within a sphere whose radius is about 0.4 of its atom's shortest bond.", "A label such as Se2 counts that element's sites, in the structure's order.", "Plain r²SCAN's moments in the antiferromagnetic metals that we tested were about right where the measured ones are large, but 1 to 2 μB too high where those are about 2 μB or less. Plain r²SCAN also gives moments, small or large, to many metals that have no magnetic order.", "Without a U, r²SCAN+rVV10 can turn an insulating sulfide or selenide with moments into a metal, as r²SCAN did GaV₄S₈ in our tests, though most such metals had no gap in HSE06 either."], "caution": "Some of these results are doubtful; see the notes after them.", "values": {"magnetic_order": "antiferromagnetic", "kind_of_order_is_decided_in_this_method": true, "net_moment_μB_per_formula_unit": 0.0, "site_moments_μB": {"Fe": [2.71, -2.71], "V": [1.33, -1.33], "Se2": [0.12, -0.12], "Se1": [0.08, -0.08], "Se3": [0.04, -0.04]}, "list_of_orders": [{"order": "the ground state's order (spins opposed in all of the Fe–Fe pairs at 3.41 Å, none of the V–V pairs at 3.41 Å, half of the Fe–V pairs at 3.42 Å and none of the Fe–Fe pairs at 6.08 Å)", "energy_meV_per_magnetic_atom": -11.5}, {"order": "parallel spins", "energy_meV_per_magnetic_atom": 0}, {"order": "spins opposed in none of the Fe–Fe pairs at 3.41 Å, none of the V–V pairs at 3.41 Å, none of the Fe–V pairs at 3.42 Å and all of the Fe–Fe pairs at 6.08 Å", "energy_meV_per_magnetic_atom": 11.5}, {"order": "Fe opposed to V (spins opposed in none of the Fe–Fe pairs at 3.41 Å, none of the V–V pairs at 3.41 Å, all of the Fe–V pairs at 3.42 Å and none of the Fe–Fe pairs at 6.08 Å)", "energy_meV_per_magnetic_atom": 27}]}, "structure": {"cell": {"a": 5.921, "b": 6.816, "c": 6.08, "beta": 90.92}, "sites": [["Fe", "2e", 0.4635, 0.25, 0.0085], ["V", "2a", 0, 0, 0], ["Se", "2e", 0.1551, 0.25, 0.2633], ["Se", "2e", 0.8189, 0.25, 0.761], ["Se", "4f", 0.3405, 0.5037, 0.7626]], "relaxed_in": "r²SCAN+rVV10", "starting_structure": "a calculated one from the Alexandria database"}, "ground_state": {"method": "r²SCAN+rVV10", "program": "dft", "energy_above_hull_meV_per_atom": 49}, "notes_on_the_results": {"notes": ["By their coarse meshes of k-points, the list's energies can be several meV off.", "The crystal's relaxation began in space group P2/m with 6 atoms in the primitive cell, and didn't keep that symmetry.", "Spins are opposed in all of the Fe–V pairs at 3.23 Å and in none of the V–V pairs at 3.41 Å.", "This is the lowest state found from 25 collinear starts. The list's distances and energies, per Fe or V atom, are from rougher runs with fewer k-points, on one structure from earlier in the search, far from the final one. With the two compared states relaxed and with the full k-points, this state lies 34 meV per Fe or V atom below parallel spins. The list leaves out further states, from +25 up.", "This order ends lower than in the list, after a relaxation that shifts atoms by up to 0.22 Å."]}}